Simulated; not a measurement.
{"series": "Knocking atoms off a rearranged form of amorphous SiO₂ with OH, then modified (added HCl: 2 in the cell, or 1.4 per nm²), along the normal", "what_changes": "the kicked atoms", "about": "These values are gathered from the members' own records, and the series may have further members that aren't given here. A pair of members is compared in the methods that have both. The methods disagree on it if two put it in opposite orders, each by more than any stated margin, and it's otherwise too close to tell if one is within that margin. Signs are counted likewise. A percentage is null where the mean size is within the margin. Agreement between methods doesn't show that they're right.", "quantities": [{"quantity": "the least kick that takes it off, in eV", "methods_and_checks": ["Molecular dynamics in r²SCAN in VASP, on few k-points, with each threshold found to within 3%. Where surfaces are compared, each has one site, chosen for its few bonds to the host, and beside a foreign atom if any is. It needn't be the easiest site. A group's atoms all get the same velocity, and the threshold for a recoil of just one of them could be quite different. A sample was searched again in other functionals. Three thresholds in r²SCAN were checked against electron-beam damage. A threshold's largest part is the energy to free an atom, which was checked by 24 elements' cohesive energies, without zero-point or spin–orbit terms. In r²SCAN those are a mean of 0.36 eV (6%) off, and the differences between elements 0.51 eV (25%), of which 94% have the right sign. The three thresholds meet the marks that were set beforehand, and those differences miss theirs, of 20%. Neither check has a surface of this sort, so it's unchecked."], "members": [{"member": "H₂O from atom 73, with 0 bonds to the rest", "r²SCAN": 1.1}, {"member": "Si from atom 63, with 4 bonds to Cl and O", "note": "SiO leaves. It probably has to squeeze past another atom. Its own record lists doubts.", "r²SCAN": 18.0}, {"member": "SiCl(OH) from atom 63, with 2 bonds to O", "note": "SiClO(OH) leaves. Its own record lists doubts.", "r²SCAN": 17.4}]}, {"quantity": "the frozen removal energy, in eV", "methods_and_checks": ["In VASP, on few k-points. The energy to take the kicked atoms far away with every atom frozen, theirs and the slab's, as single points on the r²SCAN structure. The slab and the free atoms are each neutral, and each the lowest that a few starting spins led to. The other methods start from r²SCAN's electronic states, and only rVV10 has long-range dispersion. Nothing relaxes, so it's more than a desorption energy. It can't be measured."], "members": [{"member": "H₂O from atom 73, with 0 bonds to the rest", "r²SCAN": 0.99, "r²SCAN+rVV10": 1.13, "PBEsol": 1.01, "RPBE": 0.49, "HSE06": 0.83}, {"member": "Si from atom 63, with 4 bonds to Cl and O", "note": "Its own record lists doubts.", "r²SCAN": 19.8, "r²SCAN+rVV10": 19.93, "PBEsol": 19.92, "RPBE": 18.21, "HSE06": 19.8}, {"member": "SiCl(OH) from atom 63, with 2 bonds to O", "note": "Its own record lists doubts.", "r²SCAN": 11.14, "r²SCAN+rVV10": 11.42, "PBEsol": 11.0, "RPBE": 9.83, "HSE06": 10.89}], "agreement": {"margin": 0.1, "all methods": {"on_each_member's_sign": {"agree": 3, "disagree": 0}, "on_each_pair's_order": {"agree": 3, "disagree": 0}}, "r²SCAN+rVV10 against r²SCAN": {"on_each_member's_sign": {"agree": 3, "disagree": 0}, "on_each_pair's_order": {"agree": 3, "disagree": 0}, "mean_difference": 0.183, "mean_absolute_difference_as_percent_of_the_mean_size": 1.7, "mean_absolute_difference_in_changes_between_members_as_percent_of_their_mean_size": 0.8}, "PBEsol against r²SCAN": {"on_each_member's_sign": {"agree": 3, "disagree": 0}, "on_each_pair's_order": {"agree": 3, "disagree": 0}, "mean_difference": 0.0, "mean_absolute_difference_as_percent_of_the_mean_size": 0.9, "mean_absolute_difference_in_changes_between_members_as_percent_of_their_mean_size": 1.4}, "RPBE against r²SCAN": {"on_each_member's_sign": {"agree": 3, "disagree": 0}, "on_each_pair's_order": {"agree": 3, "disagree": 0}, "mean_difference": -1.13, "mean_absolute_difference_as_percent_of_the_mean_size": 10.6, "mean_absolute_difference_in_changes_between_members_as_percent_of_their_mean_size": 5.8}, "HSE06 against r²SCAN": {"on_each_member's_sign": {"agree": 3, "disagree": 0}, "on_each_pair's_order": {"agree": 3, "disagree": 0}, "mean_difference": -0.137, "mean_absolute_difference_as_percent_of_the_mean_size": 1.3, "mean_absolute_difference_in_changes_between_members_as_percent_of_their_mean_size": 1.3}}}]}